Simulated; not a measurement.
{"formula": "K2TbErSe4", "space_group": "P2/m", "property": "band gap", "method": {"name": "HSE06, without phonons or spin–orbit coupling", "program": "our DFT code", "known_error": "In our tests on six semiconductors with 4f electrons in the core, HSE06's gap was narrower than the measured one, mostly an edge of absorption, by 0.35 eV on average and by up to 0.6."}, "notes": ["Real 4f levels can lie within the gap, and absorb light below it.", "Coordinates of k are in the reciprocal axes of the conventional cell.", "The remaining notes are on the crystal's structure and ground state.", "Tb and Er are calculated as trivalent, with their 4f electrons held in the core, so those moments and levels are left out. Their PAW files are pslibrary's, regenerated with an added f projector that was set by agreement with VASP."], "values": {"band_gap_eV": 2.7, "gap_type": "direct", "valence_top_at": "Γ", "conduction_bottom_at": "Γ", "least_direct_gap_eV": 2.7}, "structure": {"cell": {"a": 7.203, "b": 4.157, "c": 7.924, "beta": 107.63}, "sites": [["K", "1a", 0, 0, 0], ["K", "1e", 0.5, 0.5, 0], ["Tb", "1f", 0, 0.5, 0.5], ["Er", "1g", 0.5, 0, 0.5], ["Se", "2m", 0.239, 0, 0.7078], ["Se", "2n", 0.2674, 0.5, 0.2936]], "relaxed_in": "r²SCAN+rVV10", "starting_structure": "a calculated one from the Alexandria database"}, "ground_state": {"method": "r²SCAN+rVV10", "program": "our DFT code", "energy_above_hull_meV_per_atom": 0, "band_gap_eV": 2.23, "magnetic_order_without_4f_moments": "none"}, "notes_on_the_results": {"notes": ["The conduction bands are as low at the zone-boundary point k = (0.5, 0.5, −0.5), to within 0.01 eV."]}, "run_times": {"this_property": ["Our DFT code, HSE06 single point with band energies (8 atoms, 50 k-points, bands at 5 k-points): 3.0 min on 16 vCPUs (Intel Xeon)."]}}